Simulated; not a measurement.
{"formula": "ScV3O9", "space_group": "C2/c", "property": "shifts of the vibrations at Γ with pressure", "method": {"name": "harmonic modes at Γ, from force constants by perturbation theory in r²SCAN, in cells with 2% less and more volume, with the shape and atoms relaxed", "program": "The DFT code, with our own scripts for the modes and their slopes", "known_error": "In our tests on 14 insulators without moments, half of 62 measured slopes, all under 10 cm⁻¹ per GPa, were met within 0.4, and nine in ten within 1.1."}, "notes": ["A Grüneisen parameter is −d ln ν/d ln V, and a slope is that times the frequency over the bulk modulus, both at zero pressure and 0 K.", "Under 50 cm⁻¹ neither a Grüneisen parameter nor a slope counts as a value, since a small error in the forces can change them much.", "In our tests, two codes' Grüneisen parameters differed by up to 0.15 for lines above 170 cm⁻¹, and mostly by up to 0.4 for those from 90 to 150, and none under 90 was compared. For a line near 90 cm⁻¹ that pressure softens fast, they were −5.9 and −4.4.", "Polar modes are taken at their transverse frequencies.", "The cell's angles change too, so the axes' changes needn't add up to the volume's.", "The remaining notes are on the crystal's structure and ground state.", "In our tests on thirteen oxides of pentavalent V, the gap in r²SCAN was from 13% narrower than the measured one to 30% wider, and more often wider."], "caution": "Some of these results are doubtful; see the notes after them.", "structure": {"cell": {"a": 14.39, "b": 7.134, "c": 10.293, "beta": 125.99}, "sites": [["Sc", "4c", 0.25, 0.25, 0], ["V", "4e", 0, 0.4683, 0.25], ["V", "8f", 0.1172, 0.1023, 0.1774], ["O", "4a", 0, 0, 0], ["O", "8f", 0.0698, 0.3236, 0.1935], ["O", "8f", 0.0976, 0.3986, 0.9019], ["O", "8f", 0.1575, 0.0309, 0.8341], ["O", "8f", 0.2251, 0.1281, 0.1627]], "relaxed_in": "r²SCAN", "starting_structure": "a calculated one from the Alexandria database"}, "values": {"highest_mode_slope_cm-1_per_GPa": 4.5, "highest_mode_gruneisen_parameter": 0.14, "least_gruneisen_parameter_of_modes_from_50_cm-1": -2.2, "modes": [{"frequency_cm-1": 34, "symmetry": "Bu", "allowed_in": "infrared", "gruneisen_parameter": null, "slope_cm-1_per_GPa": null, "kinetic_energy_and_motion": "O 82%"}, {"frequency_cm-1": 65, "symmetry": "Bg", "allowed_in": "Raman", "gruneisen_parameter": 1.1, "slope_cm-1_per_GPa": 2.2, "kinetic_energy_and_motion": "O 59%, V 41%"}, {"frequency_cm-1": 65, "symmetry": "Bu", "allowed_in": "infrared", "gruneisen_parameter": -2.0, "slope_cm-1_per_GPa": -4.1, "kinetic_energy_and_motion": "O 76%, V 21%"}, {"frequency_cm-1": 69, "symmetry": "Au", "allowed_in": "infrared", "gruneisen_parameter": -2.2, "slope_cm-1_per_GPa": -4.6, "kinetic_energy_and_motion": "O 93%"}, {"frequency_cm-1": 72, "symmetry": "Au", "allowed_in": "infrared", "gruneisen_parameter": 0.4, "slope_cm-1_per_GPa": 0.9, "kinetic_energy_and_motion": "O 74%, V 20%"}, {"frequency_cm-1": 86, "symmetry": "Au", "allowed_in": "infrared", "gruneisen_parameter": 0.3, "slope_cm-1_per_GPa": 0.8, "kinetic_energy_and_motion": "V 47%, O 46%"}, {"frequency_cm-1": 95, "symmetry": "Bu", "allowed_in": "infrared", "gruneisen_parameter": -1.8, "slope_cm-1_per_GPa": -5.3, "kinetic_energy_and_motion": "O 63%, V 33%"}, {"frequency_cm-1": 111, "symmetry": "Bg", "allowed_in": "Raman", "gruneisen_parameter": -1.1, "slope_cm-1_per_GPa": -3.9, "kinetic_energy_and_motion": "O 94%"}, {"frequency_cm-1": 121, "symmetry": "Bu", "allowed_in": "infrared", "gruneisen_parameter": 0.5, "slope_cm-1_per_GPa": 1.7, "kinetic_energy_and_motion": "O 69%, V 17%"}, {"frequency_cm-1": 130, "symmetry": "Ag", "allowed_in": "Raman", "gruneisen_parameter": 0.8, "slope_cm-1_per_GPa": 3.3, "kinetic_energy_and_motion": "O 62%, V 38%"}, {"frequency_cm-1": 131, "symmetry": "Bu", "allowed_in": "infrared", "gruneisen_parameter": -0.4, "slope_cm-1_per_GPa": -1.7, "kinetic_energy_and_motion": "O 84%"}, {"frequency_cm-1": 138, "symmetry": "Au", "allowed_in": "infrared", "gruneisen_parameter": -0.4, "slope_cm-1_per_GPa": -1.9, "kinetic_energy_and_motion": "O 47%, Sc 28%, V 25%"}, {"frequency_cm-1": 148, "symmetry": "Bg", "allowed_in": "Raman", "gruneisen_parameter": -0.2, "slope_cm-1_per_GPa": -1.1, "kinetic_energy_and_motion": "O 70%, V 30%"}, {"frequency_cm-1": 153, "symmetry": "Ag", "allowed_in": "Raman", "gruneisen_parameter": -0.2, "slope_cm-1_per_GPa": -0.9, "kinetic_energy_and_motion": "O 84%, V 16%"}, {"frequency_cm-1": 161, "symmetry": "Bg", "allowed_in": "Raman", "gruneisen_parameter": 0.8, "slope_cm-1_per_GPa": 3.7, "kinetic_energy_and_motion": "O 69%, V 31%"}, {"frequency_cm-1": 183, "symmetry": "Au", "allowed_in": "infrared", "gruneisen_parameter": -0.42, "slope_cm-1_per_GPa": -2.4, "kinetic_energy_and_motion": "O 60%, Sc 30%"}, {"frequency_cm-1": 184, "symmetry": "Ag", "allowed_in": "Raman", "gruneisen_parameter": 0.13, "slope_cm-1_per_GPa": 0.8, "kinetic_energy_and_motion": "O 62%, V 38%"}, {"frequency_cm-1": 186, "symmetry": "Bg", "allowed_in": "Raman", "gruneisen_parameter": -0.31, "slope_cm-1_per_GPa": -1.7, "kinetic_energy_and_motion": "O 68%, V 32%"}, {"frequency_cm-1": 186, "symmetry": "Bu", "allowed_in": "infrared", "gruneisen_parameter": -0.05, "slope_cm-1_per_GPa": -0.3, "kinetic_energy_and_motion": "Sc 47%, O 40%"}, {"frequency_cm-1": 212, "symmetry": "Bu", "allowed_in": "infrared", "gruneisen_parameter": -0.16, "slope_cm-1_per_GPa": -1.0, "kinetic_energy_and_motion": "O 66%, Sc 21%"}, {"frequency_cm-1": 213, "symmetry": "Au", "allowed_in": "infrared", "gruneisen_parameter": 0.16, "slope_cm-1_per_GPa": 1.1, "kinetic_energy_and_motion": "O 70%, Sc 21%"}, {"frequency_cm-1": 217, "symmetry": "Ag", "allowed_in": "Raman", "gruneisen_parameter": -0.31, "slope_cm-1_per_GPa": -2.1, "kinetic_energy_and_motion": "O 82%, V 18%"}, {"frequency_cm-1": 236, "symmetry": "Bg", "allowed_in": "Raman", "gruneisen_parameter": -0.19, "slope_cm-1_per_GPa": -1.3, "kinetic_energy_and_motion": "O 95%"}, {"frequency_cm-1": 240, "symmetry": "Au", "allowed_in": "infrared", "gruneisen_parameter": -0.04, "slope_cm-1_per_GPa": -0.3, "kinetic_energy_and_motion": "O 79%"}, {"frequency_cm-1": 244, "symmetry": "Bu", "allowed_in": "infrared", "gruneisen_parameter": 0.38, "slope_cm-1_per_GPa": 2.8, "kinetic_energy_and_motion": "O 47%, Sc 36%, V 18%"}, {"frequency_cm-1": 248, "symmetry": "Ag", "allowed_in": "Raman", "gruneisen_parameter": -0.04, "slope_cm-1_per_GPa": -0.3, "kinetic_energy_and_motion": "O 88%"}, {"frequency_cm-1": 249, "symmetry": "Au", "allowed_in": "infrared", "gruneisen_parameter": 0.81, "slope_cm-1_per_GPa": 6.2, "kinetic_energy_and_motion": "Sc 54%, O 37%"}, {"frequency_cm-1": 262, "symmetry": "Bg", "allowed_in": "Raman", "gruneisen_parameter": 0.22, "slope_cm-1_per_GPa": 1.8, "kinetic_energy_and_motion": "O 78%, V 22%"}, {"frequency_cm-1": 264, "symmetry": "Au", "allowed_in": "infrared", "gruneisen_parameter": 0.28, "slope_cm-1_per_GPa": 2.3, "kinetic_energy_and_motion": "O 52%, Sc 41%"}, {"frequency_cm-1": 264, "symmetry": "Ag", "allowed_in": "Raman", "gruneisen_parameter": 0.67, "slope_cm-1_per_GPa": 5.4, "kinetic_energy_and_motion": "O 83%, V 17%"}, {"frequency_cm-1": 265, "symmetry": "Bu", "allowed_in": "infrared", "gruneisen_parameter": 0.26, "slope_cm-1_per_GPa": 2.1, "kinetic_energy_and_motion": "O 58%, Sc 24%, V 18%"}, {"frequency_cm-1": 278, "symmetry": "Ag", "allowed_in": "Raman", "gruneisen_parameter": 0.62, "slope_cm-1_per_GPa": 5.2, "kinetic_energy_and_motion": "O 83%, V 17%"}, {"frequency_cm-1": 283, "symmetry": "Bu", "allowed_in": "infrared", "gruneisen_parameter": 0.89, "slope_cm-1_per_GPa": 7.7, "kinetic_energy_and_motion": "Sc 49%, O 44%"}, {"frequency_cm-1": 287, "symmetry": "Bg", "allowed_in": "Raman", "gruneisen_parameter": 0.58, "slope_cm-1_per_GPa": 5.1, "kinetic_energy_and_motion": "O 62%, V 38%"}, {"frequency_cm-1": 302, "symmetry": "Bg", "allowed_in": "Raman", "gruneisen_parameter": -0.17, "slope_cm-1_per_GPa": -1.6, "kinetic_energy_and_motion": "O 85%"}, {"frequency_cm-1": 306, "symmetry": "Au", "allowed_in": "infrared", "gruneisen_parameter": 0.28, "slope_cm-1_per_GPa": 2.6, "kinetic_energy_and_motion": "O 81%"}, {"frequency_cm-1": 311, "symmetry": "Bu", "allowed_in": "infrared", "gruneisen_parameter": 0.21, "slope_cm-1_per_GPa": 2.0, "kinetic_energy_and_motion": "O 84%"}, {"frequency_cm-1": 321, "symmetry": "Au", "allowed_in": "infrared", "gruneisen_parameter": -0.05, "slope_cm-1_per_GPa": -0.5, "kinetic_energy_and_motion": "O 90%"}, {"frequency_cm-1": 326, "symmetry": "Ag", "allowed_in": "Raman", "gruneisen_parameter": 0.71, "slope_cm-1_per_GPa": 7.1, "kinetic_energy_and_motion": "O 98%"}, {"frequency_cm-1": 326, "symmetry": "Bg", "allowed_in": "Raman", "gruneisen_parameter": 1.06, "slope_cm-1_per_GPa": 10.6, "kinetic_energy_and_motion": "O 74%, V 26%"}, {"frequency_cm-1": 329, "symmetry": "Bu", "allowed_in": "infrared", "gruneisen_parameter": -0.23, "slope_cm-1_per_GPa": -2.3, "kinetic_energy_and_motion": "O 80%, V 16%"}, {"frequency_cm-1": 338, "symmetry": "Au", "allowed_in": "infrared", "gruneisen_parameter": 0.27, "slope_cm-1_per_GPa": 2.7, "kinetic_energy_and_motion": "O 84%"}, {"frequency_cm-1": 346, "symmetry": "Bu", "allowed_in": "infrared", "gruneisen_parameter": 1.01, "slope_cm-1_per_GPa": 10.7, "kinetic_energy_and_motion": "O 69%, Sc 18%"}, {"frequency_cm-1": 355, "symmetry": "Au", "allowed_in": "infrared", "gruneisen_parameter": 0.81, "slope_cm-1_per_GPa": 8.8, "kinetic_energy_and_motion": "O 66%, Sc 20%"}, {"frequency_cm-1": 361, "symmetry": "Ag", "allowed_in": "Raman", "gruneisen_parameter": 0.35, "slope_cm-1_per_GPa": 3.9, "kinetic_energy_and_motion": "O 84%, V 16%"}, {"frequency_cm-1": 362, "symmetry": "Bu", "allowed_in": "infrared", "gruneisen_parameter": 1.14, "slope_cm-1_per_GPa": 12.6, "kinetic_energy_and_motion": "O 65%, V 19%, Sc 16%"}, {"frequency_cm-1": 365, "symmetry": "Au", "allowed_in": "infrared", "gruneisen_parameter": 0.87, "slope_cm-1_per_GPa": 9.7, "kinetic_energy_and_motion": "O 68%, Sc 23%"}, {"frequency_cm-1": 372, "symmetry": "Ag", "allowed_in": "Raman", "gruneisen_parameter": 0.73, "slope_cm-1_per_GPa": 8.2, "kinetic_energy_and_motion": "O 88%"}, {"frequency_cm-1": 396, "symmetry": "Au", "allowed_in": "infrared", "gruneisen_parameter": 0.72, "slope_cm-1_per_GPa": 8.7, "kinetic_energy_and_motion": "O 77%"}, {"frequency_cm-1": 398, "symmetry": "Bu", "allowed_in": "infrared", "gruneisen_parameter": 0.66, "slope_cm-1_per_GPa": 8.1, "kinetic_energy_and_motion": "O 80%"}, {"frequency_cm-1": 411, "symmetry": "Bg", "allowed_in": "Raman", "gruneisen_parameter": 0.89, "slope_cm-1_per_GPa": 11.2, "kinetic_energy_and_motion": "O 79%, V 21%"}, {"frequency_cm-1": 476, "symmetry": "Ag", "allowed_in": "Raman", "gruneisen_parameter": 0.2, "slope_cm-1_per_GPa": 2.9, "kinetic_energy_and_motion": "V 54%, O 46%"}, {"frequency_cm-1": 481, "symmetry": "Bg", "allowed_in": "Raman", "gruneisen_parameter": 0.12, "slope_cm-1_per_GPa": 1.7, "kinetic_energy_and_motion": "V 62%, O 38%"}, {"frequency_cm-1": 493, "symmetry": "Au", "allowed_in": "infrared", "gruneisen_parameter": 0.44, "slope_cm-1_per_GPa": 6.7, "kinetic_energy_and_motion": "V 53%, O 43%"}, {"frequency_cm-1": 520, "symmetry": "Ag", "allowed_in": "Raman", "gruneisen_parameter": 0.36, "slope_cm-1_per_GPa": 5.7, "kinetic_energy_and_motion": "V 76%, O 24%"}, {"frequency_cm-1": 548, "symmetry": "Bu", "allowed_in": "infrared", "gruneisen_parameter": 0.43, "slope_cm-1_per_GPa": 7.2, "kinetic_energy_and_motion": "V 66%, O 33%"}, {"frequency_cm-1": 570, "symmetry": "Bg", "allowed_in": "Raman", "gruneisen_parameter": 0.42, "slope_cm-1_per_GPa": 7.3, "kinetic_energy_and_motion": "V 75%, O 25%"}, {"frequency_cm-1": 683, "symmetry": "Bu", "allowed_in": "infrared", "gruneisen_parameter": 0.52, "slope_cm-1_per_GPa": 10.8, "kinetic_energy_and_motion": "O 82%, V 18%; stretches V–O"}, {"frequency_cm-1": 759, "symmetry": "Bg", "allowed_in": "Raman", "gruneisen_parameter": 0.43, "slope_cm-1_per_GPa": 9.9, "kinetic_energy_and_motion": "O 75%, V 25%; stretches V–O"}, {"frequency_cm-1": 777, "symmetry": "Au", "allowed_in": "infrared", "gruneisen_parameter": 0.3, "slope_cm-1_per_GPa": 7.1, "kinetic_energy_and_motion": "O 72%, V 26%; stretches V–O"}, {"frequency_cm-1": 815, "symmetry": "Ag", "allowed_in": "Raman", "gruneisen_parameter": 0.32, "slope_cm-1_per_GPa": 7.9, "kinetic_energy_and_motion": "O 71%, V 29%; stretches V–O"}, {"frequency_cm-1": 825, "symmetry": "Bu", "allowed_in": "infrared", "gruneisen_parameter": 0.32, "slope_cm-1_per_GPa": 8.0, "kinetic_energy_and_motion": "O 70%, V 29%; stretches V–O"}, {"frequency_cm-1": 840, "symmetry": "Au", "allowed_in": "infrared", "gruneisen_parameter": 0.23, "slope_cm-1_per_GPa": 5.9, "kinetic_energy_and_motion": "O 70%, V 29%; stretches V–O"}, {"frequency_cm-1": 875, "symmetry": "Bu", "allowed_in": "infrared", "gruneisen_parameter": 0.19, "slope_cm-1_per_GPa": 5.1, "kinetic_energy_and_motion": "O 65%, V 34%; stretches V–O"}, {"frequency_cm-1": 875, "symmetry": "Bg", "allowed_in": "Raman", "gruneisen_parameter": 0.26, "slope_cm-1_per_GPa": 7.0, "kinetic_energy_and_motion": "O 67%, V 33%; stretches V–O"}, {"frequency_cm-1": 879, "symmetry": "Ag", "allowed_in": "Raman", "gruneisen_parameter": 0.29, "slope_cm-1_per_GPa": 7.7, "kinetic_energy_and_motion": "O 66%, V 34%; stretches V–O"}, {"frequency_cm-1": 888, "symmetry": "Au", "allowed_in": "infrared", "gruneisen_parameter": 0.28, "slope_cm-1_per_GPa": 7.5, "kinetic_energy_and_motion": "O 64%, V 35%; stretches V–O"}, {"frequency_cm-1": 890, "symmetry": "Bu", "allowed_in": "infrared", "gruneisen_parameter": 0.17, "slope_cm-1_per_GPa": 4.8, "kinetic_energy_and_motion": "O 64%, V 35%; stretches V–O"}, {"frequency_cm-1": 982, "symmetry": "Bg", "allowed_in": "Raman", "gruneisen_parameter": 0.14, "slope_cm-1_per_GPa": 4.2, "kinetic_energy_and_motion": "O 86%; stretches V–O"}, {"frequency_cm-1": 986, "symmetry": "Ag", "allowed_in": "Raman", "gruneisen_parameter": 0.22, "slope_cm-1_per_GPa": 6.6, "kinetic_energy_and_motion": "O 95%; stretches V–O"}, {"frequency_cm-1": 987, "symmetry": "Au", "allowed_in": "infrared", "gruneisen_parameter": 0.17, "slope_cm-1_per_GPa": 5.2, "kinetic_energy_and_motion": "O 92%; stretches V–O"}, {"frequency_cm-1": 997, "symmetry": "Bu", "allowed_in": "infrared", "gruneisen_parameter": 0.12, "slope_cm-1_per_GPa": 3.6, "kinetic_energy_and_motion": "O 95%; stretches V–O"}, {"frequency_cm-1": 1007, "symmetry": "Au", "allowed_in": "infrared", "gruneisen_parameter": 0.12, "slope_cm-1_per_GPa": 3.7, "kinetic_energy_and_motion": "O 93%; stretches V–O"}, {"frequency_cm-1": 1011, "symmetry": "Ag", "allowed_in": "Raman", "gruneisen_parameter": 0.1, "slope_cm-1_per_GPa": 3.1, "kinetic_energy_and_motion": "O 84%, V 16%; stretches V–O"}, {"frequency_cm-1": 1036, "symmetry": "Bg", "allowed_in": "Raman", "gruneisen_parameter": 0.14, "slope_cm-1_per_GPa": 4.5, "kinetic_energy_and_motion": "O 74%, V 26%; stretches V–O"}], "bulk_modulus_GPa": 33, "percent_change_of_axes_for_1_percent_of_volume": {"a": 0.45, "b": 0.14, "c": 0.46}}, "ground_state": {"method": "r²SCAN", "program": "dft", "energy_above_hull_meV_per_atom": 0, "magnetic_order": "none"}, "notes_on_the_results": {"notes": ["In its harmonic spectrum, by frozen waves, a mode at Γ or on the zone's boundary is too soft, beside the calculation's noise, to be sure of its frequency or that it's real."]}, "run_times": {"this_property": ["r²SCAN relaxation in a fixed cell, 7 runs (26 atoms, 108 k-points): from 23 s (2 steps) to 38 s (5 steps) on 16 vCPUs (AMD EPYC), summing to 3.6 min.", "r²SCAN DFPT Γ-point phonons with their ground state, 3 runs (26 atoms, 24 k-points): 48 to 98 s each on 16 vCPUs (Intel Xeon), summing to 3.4 min.", "Together these used 1.9 vCPU-hours."]}}